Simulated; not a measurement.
{"formula": "Ba2SiAs3", "space_group": "Cmce", "property": "band gap", "method": {"name": "HSE06, without phonons or spin–orbit coupling", "program": "dft", "known_error": "In our tests HSE06 closed several narrow gaps, of up to 0.3 eV, and an optical one of 0.75 eV. A zero can also be false where the real crystal has a lower symmetry."}, "structure": {"cell": {"a": 6.506, "b": 13.76, "c": 15.853}, "sites": [["Ba", "8f", 0, 0.0538, 0.1558], ["Ba", "8f", 0, 0.1431, 0.5622], ["Si", "8f", 0, 0.2446, 0.3474], ["As", "8e", 0.25, 0.3197, 0.25], ["As", "8f", 0, 0.0794, 0.3628], ["As", "8f", 0, 0.1484, 0.9605]], "relaxed_in": "r²SCAN+rVV10", "starting_structure": "a calculated one from the Alexandria database"}, "values": {"band_gap_eV": 0.0}, "ground_state": {"method": "r²SCAN+rVV10", "program": "dft", "energy_above_hull_meV_per_atom": 50, "band_gap_eV": 0.0, "magnetic_order": "none"}, "run_times": {"this_property": ["HSE06 single point with band energies (24 atoms, 12 k-points, bands at 7 k-points): 5.4 min on 32 vCPUs (AMD EPYC)."]}}